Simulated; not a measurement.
{"formula": "Si3N4", "space_group": "Fd-3m", "property": "sound and Debye temperature", "units": {"Debye temperature": "K", "longitudinal speed of sound": "km/s", "transverse speed of sound": "km/s"}, "notes": ["The starting structure is a calculated one from the Open Quantum Materials Database, with 14 atoms in the primitive cell.", "A method without structure_from relaxed the crystal itself. Its time sums all of its runs on this crystal, with any search of magnetic orders. A method with structure_from starts from that ground state, whose runs its time leaves out, and so does one with relaxed_again_from, which then relaxes the crystal by its own method. Runs on elements and free atoms, which many crystals share, are mostly left out too. Machines differ, so like runs' times can differ severalfold. K-points are counted before symmetry."], "calculated": {"the local density approximation": [{"method": "LDA, from the elastic constants", "program": "our DFT code", "structure_from": "LDA", "calculation": "Christoffel's equation for sound", "values": {"longitudinal speed of sound": 12.8, "transverse speed of sound": 8.04, "Debye temperature": 1299}, "vCPU_hours": 0.028, "longest_run": "Our DFT code, LDA relaxation in a fixed cell for the elastic constants (14 atoms, 6×6×6 k-mesh, 4 steps): 13 s on 4 vCPUs (AMD EPYC)"}], "GGAs": [{"method": "AM05, from the elastic constants", "program": "VASP 6.6.1", "structure_from": "AM05", "calculation": "Christoffel's equation for sound", "values": {"longitudinal speed of sound": 12.7, "transverse speed of sound": 7.96, "Debye temperature": 1278}}, {"method": "BLYP, from the elastic constants", "program": "our DFT code", "structure_from": "BLYP", "calculation": "Christoffel's equation for sound", "values": {"longitudinal speed of sound": 12.4, "transverse speed of sound": 7.94, "Debye temperature": 1252}, "vCPU_hours": 0.016, "longest_run": "Our DFT code, BLYP relaxation in a fixed cell for the elastic constants (14 atoms, 6×6×6 k-mesh, 3 steps): 7 s on 4 vCPUs (AMD EPYC)"}, {"method": "PBE, from the elastic constants", "program": "our DFT code", "structure_from": "PBE", "calculation": "Christoffel's equation for sound", "values": {"longitudinal speed of sound": 12.6, "transverse speed of sound": 7.92, "Debye temperature": 1262}, "vCPU_hours": 0.017, "longest_run": "Our DFT code, PBE relaxation in a fixed cell for the elastic constants (14 atoms, 6×6×6 k-mesh, 4 steps): 8 s on 4 vCPUs (AMD EPYC)"}, {"method": "PBEsol, from the elastic constants", "program": "our DFT code", "structure_from": "PBEsol", "calculation": "Christoffel's equation for sound", "values": {"longitudinal speed of sound": 12.7, "transverse speed of sound": 7.95, "Debye temperature": 1275}, "vCPU_hours": 0.027, "longest_run": "Our DFT code, PBEsol relaxation in a fixed cell for the elastic constants (14 atoms, 6×6×6 k-mesh, 3 steps): 14 s on 4 vCPUs (AMD EPYC)"}, {"method": "revPBE, from the elastic constants", "program": "our DFT code", "structure_from": "revPBE", "calculation": "Christoffel's equation for sound", "values": {"longitudinal speed of sound": 12.5, "transverse speed of sound": 7.89, "Debye temperature": 1250}, "vCPU_hours": 0.027, "longest_run": "Our DFT code, revPBE relaxation in a fixed cell for the elastic constants (14 atoms, 6×6×6 k-mesh, 4 steps): 14 s on 4 vCPUs (AMD EPYC)"}, {"method": "RPBE, from the elastic constants", "program": "our DFT code", "structure_from": "RPBE", "calculation": "Christoffel's equation for sound", "values": {"longitudinal speed of sound": 12.5, "transverse speed of sound": 7.87, "Debye temperature": 1247}, "vCPU_hours": 0.03, "longest_run": "Our DFT code, RPBE relaxation in a fixed cell for the elastic constants (14 atoms, 6×6×6 k-mesh, 4 steps): 14 s on 4 vCPUs (AMD EPYC)"}], "GGAs with dispersion forces": [{"method": "BEEF-vdW, from the elastic constants", "program": "VASP 6.6.1", "structure_from": "BEEF-vdW", "calculation": "Christoffel's equation for sound", "values": {"longitudinal speed of sound": 12.6, "transverse speed of sound": 7.98, "Debye temperature": 1272}}, {"method": "optB86b-vdW, from the elastic constants", "program": "VASP 6.6.1", "structure_from": "optB86b-vdW", "calculation": "Christoffel's equation for sound", "values": {"longitudinal speed of sound": 12.6, "transverse speed of sound": 7.98, "Debye temperature": 1273}}, {"method": "optB88-vdW, from the elastic constants", "program": "VASP 6.6.1", "structure_from": "optB88-vdW", "calculation": "Christoffel's equation for sound", "values": {"longitudinal speed of sound": 12.6, "transverse speed of sound": 7.99, "Debye temperature": 1272}}, {"method": "PBE+D3, from the elastic constants", "program": "our DFT code", "structure_from": "PBE+D3", "calculation": "Christoffel's equation for sound", "values": {"longitudinal speed of sound": 12.7, "transverse speed of sound": 7.99, "Debye temperature": 1282}, "vCPU_hours": 0.027, "longest_run": "Our DFT code, PBE+D3 relaxation in a fixed cell for the elastic constants (14 atoms, 6×6×6 k-mesh, 4 steps): 13 s on 4 vCPUs (AMD EPYC)"}, {"method": "rev-vdW-DF2, from the elastic constants", "program": "VASP 6.6.1", "structure_from": "rev-vdW-DF2", "calculation": "Christoffel's equation for sound", "values": {"longitudinal speed of sound": 12.6, "transverse speed of sound": 7.98, "Debye temperature": 1273}}, {"method": "revPBE+D3, from the elastic constants", "program": "our DFT code", "structure_from": "revPBE+D3", "calculation": "Christoffel's equation for sound", "values": {"longitudinal speed of sound": 12.7, "transverse speed of sound": 8.02, "Debye temperature": 1290}, "vCPU_hours": 0.021, "longest_run": "Our DFT code, revPBE+D3 relaxation in a fixed cell for the elastic constants (14 atoms, 6×6×6 k-mesh, 4 steps): 10 s on 4 vCPUs (AMD EPYC)"}, {"method": "rVV10, from the elastic constants", "program": "VASP 6.6.1", "structure_from": "rVV10", "calculation": "Christoffel's equation for sound", "values": {"longitudinal speed of sound": 12.4, "transverse speed of sound": 7.89, "Debye temperature": 1248}}, {"method": "vdW-DF-cx, from the elastic constants", "program": "VASP 6.6.1", "structure_from": "vdW-DF-cx", "calculation": "Christoffel's equation for sound", "values": {"longitudinal speed of sound": 12.7, "transverse speed of sound": 7.97, "Debye temperature": 1274}}, {"method": "vdW-DF2, from the elastic constants", "program": "VASP 6.6.1", "structure_from": "vdW-DF2", "calculation": "Christoffel's equation for sound", "values": {"longitudinal speed of sound": 12.3, "transverse speed of sound": 7.86, "Debye temperature": 1232}}, {"method": "vdW-DF3-opt2, from the elastic constants", "program": "VASP 6.6.1", "structure_from": "vdW-DF3-opt2", "calculation": "Christoffel's equation for sound", "values": {"longitudinal speed of sound": 12.7, "transverse speed of sound": 7.98, "Debye temperature": 1275}}], "meta-GGAs": [{"method": "LAK, from the elastic constants", "program": "VASP 6.6.1", "structure_from": "LAK", "calculation": "Christoffel's equation for sound", "values": {"longitudinal speed of sound": 13.1, "transverse speed of sound": 8.31, "Debye temperature": 1330}}, {"method": "MS2, from the elastic constants", "program": "VASP 6.6.1", "structure_from": "MS2", "calculation": "Christoffel's equation for sound", "values": {"longitudinal speed of sound": 13.0, "transverse speed of sound": 8.16, "Debye temperature": 1311}}, {"method": "OFR2, from the elastic constants", "program": "VASP 6.6.1", "structure_from": "OFR2", "calculation": "Christoffel's equation for sound", "values": {"longitudinal speed of sound": 12.7, "transverse speed of sound": 8.0, "Debye temperature": 1279}}, {"method": "revTPSS, from the elastic constants", "program": "VASP 6.6.1", "structure_from": "revTPSS", "calculation": "Christoffel's equation for sound", "values": {"longitudinal speed of sound": 12.7, "transverse speed of sound": 7.99, "Debye temperature": 1279}}, {"method": "r²SCAN+D3, from the elastic constants", "program": "our DFT code", "structure_from": "r²SCAN+D3", "calculation": "Christoffel's equation for sound", "values": {"longitudinal speed of sound": 13.1, "transverse speed of sound": 8.27, "Debye temperature": 1331}, "vCPU_hours": 0.049, "longest_run": "Our DFT code, r²SCAN+D3 relaxation in a fixed cell for the elastic constants (14 atoms, 6×6×6 k-mesh, 3 steps): 6 s on 16 vCPUs (AMD EPYC)"}, {"method": "r²SCAN+D4, from the elastic constants", "program": "our DFT code", "structure_from": "r²SCAN+D4", "calculation": "Christoffel's equation for sound", "values": {"longitudinal speed of sound": 13.1, "transverse speed of sound": 8.27, "Debye temperature": 1330}, "vCPU_hours": 0.086, "longest_run": "Our DFT code, r²SCAN+D4 relaxation in a fixed cell for the elastic constants (14 atoms, 6×6×6 k-mesh, 4 steps): 9 s on 16 vCPUs (AMD EPYC)"}, {"method": "r²SCAN+rVV10, from the elastic constants", "program": "our DFT code", "structure_from": "r²SCAN+rVV10", "calculation": "Christoffel's equation for sound", "values": {"longitudinal speed of sound": 13.1, "transverse speed of sound": 8.24, "Debye temperature": 1324}, "vCPU_hours": 0.071, "longest_run": "Our DFT code, r²SCAN+rVV10 relaxation in a fixed cell for the elastic constants (14 atoms, 6×6×6 k-mesh, 4 steps): 10 s on 16 vCPUs (Intel Xeon)"}, {"method": "r²SCAN, from the elastic constants", "program": "our DFT code", "structure_from": "r²SCAN", "calculation": "Christoffel's equation for sound", "values": {"longitudinal speed of sound": 13.0, "transverse speed of sound": 8.24, "Debye temperature": 1322}, "vCPU_hours": 0.08, "longest_run": "Our DFT code, r²SCAN relaxation in a fixed cell for the elastic constants (14 atoms, 6×6×6 k-mesh, 4 steps): 11 s on 16 vCPUs (Intel Xeon)"}, {"method": "r²SCAN, from the elastic constants", "program": "VASP 6.6.1", "structure_from": "r²SCAN", "calculation": "Christoffel's equation for sound", "values": {"longitudinal speed of sound": 13.0, "transverse speed of sound": 8.24, "Debye temperature": 1321}}, {"method": "SCAN, from the elastic constants", "program": "VASP 6.6.1", "structure_from": "SCAN", "calculation": "Christoffel's equation for sound", "values": {"longitudinal speed of sound": 13.0, "transverse speed of sound": 8.24, "Debye temperature": 1324}}], "hybrid functionals": [{"method": "B3LYP, from the polycrystal's moduli", "program": "our DFT code", "structure_from": "B3LYP", "calculation": "small strains in a hybrid", "notes": ["Our DFT code strained the relaxed crystal in B3LYP. Its stresses are corrected for a coarse k-mesh by runs of r²SCAN."], "values": {"Debye temperature": 1326}, "vCPU_hours": 0.17, "longest_run": "Our DFT code, B3LYP relaxation in a fixed cell for the elastic constants (14 atoms, 3×3×3 k-mesh, 3 steps): 12 s on 16 vCPUs (Intel Xeon)"}, {"method": "HSE06+D3, from the polycrystal's moduli", "program": "our DFT code", "structure_from": "HSE06+D3", "calculation": "small strains in HSE06", "notes": ["Our DFT code strained the relaxed crystal in HSE06+D3. Its stresses are corrected for a coarse k-mesh by runs of r²SCAN+rVV10."], "values": {"Debye temperature": 1356}, "vCPU_hours": 0.17, "longest_run": "Our DFT code, r²SCAN+rVV10 relaxation in a fixed cell for the elastic constants (14 atoms, 6×6×6 k-mesh, 4 steps): 9 s on 16 vCPUs (Intel Xeon)"}, {"method": "HSE06, from the polycrystal's moduli", "program": "our DFT code", "structure_from": "HSE06", "calculation": "small strains in HSE06", "notes": ["Our DFT code strained the relaxed crystal in HSE06. Its stresses are corrected for a coarse k-mesh by runs of r²SCAN."], "values": {"Debye temperature": 1337}, "vCPU_hours": 0.15, "longest_run": "Our DFT code, r²SCAN relaxation in a fixed cell for the elastic constants (14 atoms, 6×6×6 k-mesh, 3 steps): 10 s on 4 vCPUs (AMD EPYC)"}, {"method": "HSEsol, from the polycrystal's moduli", "program": "our DFT code", "structure_from": "HSEsol", "calculation": "small strains in a hybrid", "notes": ["Our DFT code strained the relaxed crystal in HSEsol. Its stresses are corrected for a coarse k-mesh by runs of r²SCAN."], "values": {"Debye temperature": 1346}, "vCPU_hours": 0.24, "longest_run": "Our DFT code, HSEsol relaxation in a fixed cell for the elastic constants (14 atoms, 3×3×3 k-mesh, 2 steps): 18 s on 16 vCPUs (Intel Xeon)"}, {"method": "PBE0, from the polycrystal's moduli", "program": "our DFT code", "structure_from": "PBE0", "calculation": "small strains in a hybrid", "notes": ["Our DFT code strained the relaxed crystal in PBE0. Its stresses are corrected for a coarse k-mesh by runs of r²SCAN."], "values": {"Debye temperature": 1337}, "vCPU_hours": 0.19, "longest_run": "Our DFT code, PBE0 relaxation in a fixed cell for the elastic constants (14 atoms, 3×3×3 k-mesh, 3 steps): 12 s on 16 vCPUs (AMD EPYC)"}, {"method": "r²SCAN0, from the polycrystal's moduli", "program": "our DFT code", "structure_from": "r²SCAN0", "calculation": "small strains in a hybrid", "notes": ["Our DFT code strained the relaxed crystal in r²SCAN0. Its stresses are corrected for a coarse k-mesh by runs of r²SCAN."], "values": {"Debye temperature": 1371}, "vCPU_hours": 0.18, "longest_run": "Our DFT code, r²SCAN0 relaxation in a fixed cell for the elastic constants (14 atoms, 3×3×3 k-mesh, 3 steps): 12 s on 16 vCPUs (Intel Xeon)"}, {"method": "r²SCANh, from the polycrystal's moduli", "program": "our DFT code", "structure_from": "r²SCANh", "calculation": "small strains in a hybrid", "notes": ["Our DFT code strained the relaxed crystal in r²SCANh. Its stresses are corrected for a coarse k-mesh by runs of r²SCAN."], "values": {"Debye temperature": 1350}, "vCPU_hours": 0.16, "longest_run": "Our DFT code, r²SCAN relaxation in a fixed cell for the elastic constants (14 atoms, 6×6×6 k-mesh, 3 steps): 10 s on 4 vCPUs (AMD EPYC)"}]}}